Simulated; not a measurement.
{"material": "amorphous SiO₂/largely crystalline HfO₂ with an oxide layer of 75% Nb and 25% Ge", "family": "dipole layers between amorphous silica and largely crystalline hafnia", "design": {"dopant": "Ge", "codopant": "Nb", "share": 75}, "added_cations_1e14_per_cm2": {"Ge": 1.81, "Nb": 5.44}, "method": "Learned potentials made this structure. NEP89 quenched the two films, and PET-MAD relaxed them, and then, with every mass set to 25 u, melted the middle of the stack at 5000 K, held it at 3200 K for 4.5 ps, cooled it to 1400 K in 9 ps and then to 100 K, and relaxed it. r²SCAN at 500 eV (PAW, Γ point, dipole correction) then relaxed it for up to 12 steps, towards 0.12 eV/Å. Atoms tagged 0 stayed where the potentials put them, and those tagged 2 moved as one body. The undoped stacks' and crystalline oxides' values were calculated beforehand in the DFT code, with the same PAW files. A threshold shift is the vacuum step of a blank, which is the same stack with a layer of HfO₂, less this stack's.", "check_against_measurements": "This method missed its check: for six elements, differences between mean shifts were 0.32 V off, where 0.25 was allowed and predicting no change gives 0.44. That supports a large change's direction, and not its size. The other quantities are unchecked. No measured shift was compared for Ge. No measured shift was compared for Nb.", "limits": "There is no silicon channel, gate metal or fixed charge, and the layer was put at the interface by hand. The potentials have no explicit long-range electrostatics. PET-MAD's energies favour large dipoles more than r²SCAN's do, so it probably exaggerates differences between layers. The slab's free faces can set its gap. The melt's height is fixed by an assumed volume for each oxide, which the added thickness mostly repeats.", "note": "This is one small glass. Its step scatters from glass to glass by 0.6 to 1.2 V, depending on the layer, so only the mean of many is a prediction. A state's shares are as the DFT code divides it among the atoms, and another division would give other shares.", "zero_of_the_shifts": "The blank only adds HfO₂ to HfO₂, which should shift nothing, yet its vacuum step lies 0.26 ± 0.05 V from that of the stack with no layer, for an unknown cause. So the zero of these shifts is unsure by about that much, and those from the blank were mostly more negative than the measured ones. This layer's mean shift is negative from the blank and positive from the stack with no layer, so the calculation doesn't show which way it moves a threshold.", "threshold_shift_of_all_cells_V": {"mean": -0.16, "standard_error": 0.061, "cells": 126, "mean_from_the_stack_with_no_layer": 0.1}, "r2SCAN": {"vacuum_step_hafnia_less_silica_eV": -1.581, "slab_gap_eV": 3.187, "highest_filled_state_shares": {"O": 0.95, "Si": 0.0, "Hf": 0.02, "Nb": 0.03, "Ge": 0.0}, "lowest_empty_state_shares": {"O": 0.32, "Si": 0.0, "Hf": 0.06, "Nb": 0.62, "Ge": 0.0}, "threshold_shift_V": -0.26, "largest_force_left_eV_per_angstrom": 0.058, "dopants": {"Ge": {"effective_coordination_number": 3.98, "oxygen_bond_angstrom": 1.757, "share_of_its_oxygens_on_Si": 0.38, "share_of_its_oxygens_on_Hf": 0.38}, "Nb": {"effective_coordination_number": 4.48, "oxygen_bond_angstrom": 1.925, "share_of_its_oxygens_on_Si": 0.22, "share_of_its_oxygens_on_Hf": 0.56}}, "Si_O_Si_bridges": 43, "oxygens_on_one_Si": 10, "O_O_bonds": 0}, "structure_from_the_learned_potentials": {"cell_angstrom": [10.5, 10.5, 30.0], "elements": "O Si O Si O O Si Si O Si O Si O O O O Si O O O O Si Si O O O Si O O O O O Si O O O O Si O O O O Si O O Si Si Si O O O Si O O Si O O O O O O Si Si O O O O O Si Si Si Si O Hf O O Hf O O O Hf Hf O O O Hf O Hf O Hf O O Hf O O O O Hf O O O O O Hf Hf O O Hf Hf O O Hf Hf O Hf O O Hf O O O O O O O O Hf O Hf O Hf O O O O O O Hf O O O Hf Hf Hf O Nb O Nb Nb Nb O O Ge Ge O O Nb O O Nb O O O O O O O O O O O", "tags": "001110000111110001010111100110010101011101101011111100110110000000000011112222222112121111212222121111112121222222222121111222211122121211112111111111111111111111111111111", "positions_angstrom": [[10.264, 2.8, 5.634], [2.263, 7.018, 7.178], [3.704, 4.276, 13.155], [9.292, 9.989, 11.515], [2.589, 6.044, 11.286], [3.798, 2.827, 8.423], [10.419, 5.594, 7.674], [8.931, 3.667, 6.143], [3.517, 6.931, 6.175], [6.48, 6.876, 13.65], [4.784, 1.55, 10.408], [3.403, 2.231, 9.921], [7.687, 3.674, 11.403], [4.308, 7.986, 10.64], [2.628, 7.058, 8.759], [5.298, 7.05, 7.999], [6.586, 6.3, 8.591], [0.275, 0.061, 11.251], [7.691, 7.498, 8.656], [8.888, 6.176, 10.643], [1.378, 5.684, 6.995], [0.351, 4.192, 14.199], [5.047, 8.94, 11.712], [9.518, 2.44, 10.168], [2.408, 0.963, 10.114], [4.754, 1.205, 6.482], [3.985, 2.627, 6.819], [7.165, 1.588, 9.727], [0.243, 5.754, 14.761], [5.816, 10.239, 8.453], [1.142, 0.468, 6.264], [7.366, 5.889, 12.712], [9.658, 3.0, 8.704], [6.992, 1.629, 16.648], [2.437, 2.69, 6.271], [5.361, 5.973, 14.351], [10.167, 6.987, 8.45], [7.606, 5.319, 11.219], [2.86, 3.458, 10.828], [4.069, 9.887, 12.609], [7.506, 3.908, 5.357], [1.902, 8.674, 10.729], [5.934, 0.56, 9.852], [3.308, 9.922, 7.574], [9.381, 3.488, 14.318], [5.055, 7.336, 6.412], [1.449, 10.164, 10.21], [9.03, 7.416, 9.569], [6.445, 5.656, 10.102], [8.384, 0.852, 11.798], [9.014, 9.173, 12.892], [2.568, 4.548, 12.01], [1.452, 8.335, 6.67], [1.031, 9.946, 8.671], [2.828, 7.382, 10.345], [3.999, 9.416, 17.333], [5.306, 8.948, 6.188], [9.117, 8.864, 10.317], [5.856, 7.988, 12.692], [5.923, 6.235, 5.546], [10.247, 4.506, 8.856], [1.723, 9.815, 7.249], [6.281, 4.722, 6.118], [6.855, 5.044, 7.607], [4.933, 3.802, 6.19], [8.547, 2.899, 7.526], [9.44, 5.187, 6.453], [0.447, 2.175, 8.119], [0.943, 2.064, 6.549], [4.836, 10.209, 7.147], [3.965, 10.251, 14.184], [8.12, 2.178, 10.889], [4.18, 1.694, 17.154], [0.719, 9.094, 19.308], [0.734, 6.397, 24.58], [0.729, 8.838, 24.642], [9.483, 2.45, 24.219], [2.48, 6.446, 22.621], [4.229, 6.396, 24.578], [2.481, 1.198, 22.637], [2.48, 7.692, 24.21], [6.009, 6.576, 20.532], [0.863, 2.567, 20.485], [9.48, 9.171, 22.828], [5.403, 10.218, 14.949], [5.982, 2.45, 24.219], [4.394, 5.313, 20.983], [5.846, 1.665, 20.421], [5.964, 0.202, 19.018], [2.642, 6.44, 20.518], [5.977, 6.45, 22.621], [0.628, 0.005, 20.972], [0.733, 5.033, 23.103], [2.48, 3.916, 22.822], [7.731, 8.839, 24.643], [0.731, 3.595, 24.638], [2.027, 2.898, 17.831], [9.48, 7.694, 24.212], [7.716, 0.024, 20.925], [9.408, 10.497, 19.03], [7.27, 9.242, 17.178], [5.281, 6.936, 16.618], [7.265, 7.77, 14.781], [9.426, 6.662, 20.54], [4.231, 10.285, 23.119], [7.729, 7.919, 20.78], [9.483, 6.446, 22.625], [0.708, 4.166, 19.042], [7.732, 10.286, 23.122], [5.982, 3.921, 22.824], [7.732, 1.153, 24.596], [2.481, 2.448, 24.22], [0.731, 10.285, 23.12], [9.484, 3.916, 22.82], [7.734, 5.033, 23.101], [0.734, 1.151, 24.596], [4.229, 8.837, 24.64], [9.525, 1.496, 20.41], [4.232, 1.151, 24.595], [6.031, 8.164, 19.015], [4.331, 7.788, 20.852], [1.654, 0.49, 16.448], [0.815, 5.254, 20.877], [5.982, 9.175, 22.832], [7.734, 3.595, 24.634], [5.981, 1.202, 22.637], [5.98, 7.693, 24.21], [4.236, 0.1, 20.991], [5.664, 0.252, 16.874], [0.642, 7.759, 20.742], [4.23, 5.032, 23.103], [2.48, 9.171, 22.829], [7.67, 5.268, 20.975], [9.482, 1.197, 22.639], [5.914, 3.215, 18.904], [7.729, 6.398, 24.574], [2.538, 7.947, 19.184], [2.379, 1.279, 20.571], [9.453, 5.289, 19.126], [8.024, 3.909, 16.815], [4.23, 3.594, 24.636], [7.848, 4.006, 18.99], [3.995, 3.571, 18.261], [4.129, 9.204, 19.442], [8.449, 0.754, 14.854], [6.82, 7.245, 17.267], [7.712, 2.529, 20.526], [8.444, 9.418, 14.672], [7.804, 9.347, 19.409], [2.512, 2.104, 16.05], [6.265, 3.35, 14.482], [9.861, 8.696, 15.459], [2.429, 9.383, 16.495], [4.775, 4.361, 14.551], [1.316, 3.252, 15.138], [6.724, 5.818, 18.654], [10.426, 6.789, 16.329], [6.118, 9.888, 10.955], [1.153, 8.37, 17.15], [7.827, 2.786, 15.408], [0.715, 5.598, 17.426], [1.105, 4.31, 12.737], [9.566, 2.828, 18.826], [8.647, 6.555, 16.658], [3.347, 1.247, 14.499], [3.916, 2.476, 20.057], [2.745, 4.978, 19.058], [9.314, 8.078, 18.928], [3.951, 3.987, 16.061], [2.356, 10.428, 19.117], [2.912, 9.149, 14.828]]}, "structure_after_r2SCAN": {"cell_angstrom": [10.5, 10.5, 30.0], "elements": "O Si O Si O O Si Si O Si O Si O O O O Si O O O O Si Si O O O Si O O O O O Si O O O O Si O O O O Si O O Si Si Si O O O Si O O Si O O O O O O Si Si O O O O O Si Si Si Si O Hf O O Hf O O O Hf Hf O O O Hf O Hf O Hf O O Hf O O O O Hf O O O O O Hf Hf O O Hf Hf O O Hf Hf O Hf O O Hf O O O O O O O O Hf O Hf O Hf O O O O O O Hf O O O Hf Hf Hf O Nb O Nb Nb Nb O O Ge Ge O O Nb O O Nb O O O O O O O O O O O", "tags": "001110000111110001010111100110010101011101101011111100110110000000000011112222222112121111212222121111112121222222222121111222211122121211112111111111111111111111111111111", "positions_angstrom": [[10.264, 2.8, 5.634], [2.263, 7.018, 7.178], [3.836, 4.205, 13.004], [9.266, 9.955, 11.538], [2.729, 6.081, 11.252], [3.798, 2.827, 8.423], [10.419, 5.594, 7.674], [8.931, 3.667, 6.143], [3.517, 6.931, 6.175], [6.542, 6.887, 13.58], [4.792, 1.494, 10.38], [3.421, 2.201, 9.896], [7.712, 3.669, 11.38], [4.424, 7.99, 10.568], [2.628, 7.058, 8.759], [5.298, 7.05, 7.999], [6.586, 6.3, 8.591], [0.276, -0.014, 11.287], [7.691, 7.498, 8.656], [8.904, 6.169, 10.622], [1.378, 5.684, 6.995], [0.512, 4.209, 14.031], [5.201, 8.947, 11.606], [9.552, 2.431, 10.167], [2.383, 0.98, 10.131], [4.754, 1.205, 6.482], [3.985, 2.627, 6.819], [7.189, 1.632, 9.696], [0.434, 5.765, 14.579], [5.816, 10.239, 8.453], [1.142, 0.468, 6.264], [7.412, 5.858, 12.691], [9.658, 3.0, 8.704], [7.272, 1.708, 16.497], [2.437, 2.69, 6.271], [5.302, 6.056, 14.166], [10.167, 6.987, 8.45], [7.634, 5.306, 11.191], [2.93, 3.481, 10.727], [4.229, 9.958, 12.421], [7.506, 3.908, 5.357], [2.004, 8.7, 10.722], [5.988, 0.575, 9.82], [3.308, 9.922, 7.574], [9.548, 3.511, 14.077], [5.055, 7.336, 6.412], [1.45, 10.158, 10.216], [9.034, 7.418, 9.56], [6.453, 5.652, 10.1], [8.402, 0.858, 11.786], [8.892, 9.145, 12.888], [2.694, 4.566, 11.895], [1.452, 8.335, 6.67], [1.031, 9.946, 8.671], [2.92, 7.415, 10.315], [4.354, 9.406, 17.066], [5.306, 8.948, 6.188], [9.121, 8.855, 10.312], [6.018, 8.06, 12.64], [5.923, 6.235, 5.546], [10.247, 4.506, 8.856], [1.723, 9.815, 7.249], [6.281, 4.722, 6.118], [6.855, 5.044, 7.607], [4.933, 3.802, 6.19], [8.547, 2.899, 7.526], [9.44, 5.187, 6.453], [0.447, 2.175, 8.119], [0.943, 2.064, 6.549], [4.836, 10.209, 7.147], [4.215, 10.344, 13.981], [8.15, 2.176, 10.877], [4.472, 1.714, 16.946], [1.102, 9.091, 19.037], [1.127, 6.381, 24.288], [1.121, 8.823, 24.349], [9.876, 2.435, 23.927], [2.872, 6.43, 22.329], [4.622, 6.38, 24.286], [2.873, 1.183, 22.345], [2.872, 7.676, 23.918], [6.393, 6.558, 20.233], [1.216, 2.561, 20.223], [9.873, 9.155, 22.536], [5.684, 10.328, 14.695], [6.375, 2.435, 23.927], [4.789, 5.299, 20.68], [6.208, 1.672, 20.147], [6.344, 0.203, 18.747], [3.017, 6.445, 20.228], [6.37, 6.434, 22.328], [1.0, -0.004, 20.676], [1.126, 5.018, 22.811], [2.873, 3.901, 22.53], [8.124, 8.823, 24.351], [1.124, 3.58, 24.346], [2.363, 2.886, 17.658], [9.873, 7.679, 23.92], [8.112, -0.006, 20.64], [9.747, 10.506, 18.714], [7.566, 9.284, 16.753], [5.467, 6.673, 16.567], [7.346, 7.633, 14.794], [9.806, 6.658, 20.262], [4.623, 10.27, 22.827], [8.096, 7.916, 20.497], [9.876, 6.431, 22.332], [1.065, 4.178, 18.783], [8.125, 10.271, 22.83], [6.375, 3.906, 22.532], [8.125, 1.138, 24.304], [2.874, 2.433, 23.927], [1.123, 10.27, 22.828], [9.877, 3.901, 22.528], [8.127, 5.017, 22.809], [1.127, 1.136, 24.304], [4.622, 8.821, 24.348], [9.896, 1.491, 20.108], [4.625, 1.135, 24.303], [6.436, 8.191, 18.684], [4.738, 7.782, 20.55], [1.96, 0.526, 16.264], [1.192, 5.251, 20.608], [6.375, 9.159, 22.54], [8.127, 3.58, 24.342], [6.374, 1.187, 22.345], [6.373, 7.677, 23.918], [4.618, 0.101, 20.706], [5.933, 0.34, 16.634], [1.033, 7.74, 20.457], [4.623, 5.017, 22.81], [2.872, 9.156, 22.536], [8.049, 5.26, 20.7], [9.874, 1.182, 22.346], [6.268, 3.224, 18.664], [8.122, 6.383, 24.282], [2.924, 7.954, 18.912], [2.74, 1.287, 20.282], [9.816, 5.275, 18.878], [8.324, 3.964, 16.563], [4.623, 3.578, 24.343], [8.21, 4.004, 18.72], [4.352, 3.587, 18.034], [4.511, 9.206, 19.171], [8.712, 0.782, 14.752], [7.045, 7.216, 16.937], [8.085, 2.503, 20.246], [8.556, 9.458, 14.75], [8.183, 9.333, 19.136], [2.742, 2.169, 15.838], [6.44, 3.43, 14.323], [10.07, 8.72, 15.314], [2.746, 9.429, 16.291], [4.926, 4.38, 14.356], [1.461, 3.266, 14.991], [7.128, 5.822, 18.399], [10.695, 6.824, 16.13], [6.285, 9.883, 10.869], [1.469, 8.42, 16.929], [8.042, 2.827, 15.191], [1.054, 5.66, 17.211], [1.233, 4.321, 12.582], [9.932, 2.824, 18.534], [8.952, 6.539, 16.511], [3.603, 1.335, 14.303], [4.278, 2.485, 19.816], [3.096, 4.998, 18.788], [9.694, 8.089, 18.666], [4.119, 3.964, 15.858], [2.741, 10.424, 18.839], [3.205, 9.212, 14.627]]}, "run_times": ["melt and quench of 2 cells with the learned potential PET-MAD, 64 runs (171 atoms): 3,231 to 6,951 s each on 4 vCPUs (AMD EPYC).", "r²SCAN relaxation, 127 runs (171 atoms): 97 to 907 s each on 16 vCPUs (AMD EPYC, Intel Xeon).", "HSE06 single point, 4 runs (171 atoms): 388 to 1,281 s each on 16 vCPUs (AMD EPYC, Intel Xeon)."]}